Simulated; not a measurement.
{"formula": "NaLi2VS4", "space_group": "I-42m", "property": "electric field gradients and quadrupole couplings", "method": {"name": "r²SCAN", "program": "dft", "known_error": "In our tests on 74 crystals, 83 quadrupole couplings of various elements lay typically 10% from the measured ones, and within 25% four times in five, though small ones can be far off."}, "notes": ["The gradients are for atoms at rest. Vzz is the tensor's principal value of largest size. A coupling is the size of eQVzz/h, for the isotope's tabulated quadrupole moment Q (Stone, IAEA, INDC(NDS)-0833, 2021).", "The remaining notes are on the crystal's structure and ground state.", "The gap in r²SCAN is typically 20 to 30% too narrow, by our tests."], "structure": {"cell": {"a": 6.065, "c": 9.504}, "sites": [["Na", "2a", 0, 0, 0], ["Li", "4d", 0, 0.5, 0.25], ["V", "2b", 0, 0, 0.5], ["S", "8i", 0.2055, 0.2055, 0.3703]], "relaxed_in": "r²SCAN", "starting_structure": "a calculated one from the Alexandria database"}, "values": {"sites": {"Na": {"Vzz_1e21_V_per_m2": 0.84, "asymmetry": 0.0, "Vzz_axis": "along c", "isotope": "23Na", "quadrupole_coupling_size_MHz": 2.12, "highest_NQR_line_MHz": 1.06}, "Li": {"Vzz_1e21_V_per_m2": 0.064, "asymmetry": 0.0, "isotope": "7Li", "quadrupole_coupling_size_MHz": 0.062, "highest_NQR_line_MHz": 0.031}, "V": {"Vzz_1e21_V_per_m2": -0.27, "asymmetry": 0.0, "isotope": "51V", "quadrupole_coupling_size_MHz": 0.336, "highest_NQR_line_MHz": 0.072}, "S": {"Vzz_1e21_V_per_m2": 2.36, "asymmetry": 0.16, "isotope": "33S", "quadrupole_coupling_size_MHz": 3.96, "highest_NQR_line_MHz": 1.99}}}, "ground_state": {"method": "r²SCAN", "program": "dft", "energy_above_hull_meV_per_atom": 21, "magnetic_order": "none"}, "run_times": {"this_property": ["r²SCAN single point with electric field gradients (8 atoms, 6×6×6 k-mesh): 8 s on 4 vCPUs (Intel Xeon)."]}}